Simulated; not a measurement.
{"formula": "Na2FeN2", "space_group": "Ibam", "property": "magnetic ground state among collinear orders", "method": {"name": "r²SCAN", "program": "dft", "known_error": "On metals of V to Ni other than oxides and halides in our tests, it told rightly whether a magnet has a net moment or is an antiferromagnet in 82 of 96, made strong magnets' net moments 14% too large on average, and gave moments to 13 of 22 that have no magnetic order. Its competing phases and elements may have used any of our builds. Put on one zero, their energies agreed within 0.13 meV per atom in nine of ten, but about one magnetic run in fifty ended in another state."}, "notes": ["The moments are spins alone, and a site's is that within a sphere whose radius is about 0.4 of its atom's shortest bond.", "Plain r²SCAN's moments in the antiferromagnetic metals that we tested were about right where the measured ones are large, but 1 to 2 μB too high where those are about 2 μB or less. Plain r²SCAN also gives moments, small or large, to many metals that have no magnetic order."], "caution": "Some of these results are doubtful; see the notes after them.", "structure": {"cell": {"a": 5.753, "b": 9.131, "c": 4.918}, "sites": [["Na", "8j", 0.1183, 0.3458, 0], ["Fe", "4a", 0, 0, 0.25], ["N", "8j", 0.198, 0.0876, 0]], "relaxed_in": "r²SCAN", "starting_structure": "a calculated one, made by putting other elements into a structure from the Materials Project or the Crystallography Open Database and relaxing it with the learned potential PET-OMat"}, "values": {"magnetic_order": "antiferromagnetic", "kind_of_order_is_decided_in_this_method": true, "net_moment_μB_per_formula_unit": 0.0, "site_moments_μB": {"Fe": [2.37, -2.37]}, "list_of_orders": [{"order": "the ground state's order (spins opposed in all of the Fe–Fe pairs at 2.46 Å and half at 5.40 Å)", "energy_meV_per_magnetic_atom": -359}, {"order": "spins opposed in all of the Fe–Fe pairs at 2.46 Å and none at 5.40 Å", "energy_meV_per_magnetic_atom": -358}, {"order": "spins opposed in all of the Fe–Fe pairs at 2.46 Å and all at 5.40 Å", "energy_meV_per_magnetic_atom": -356}, {"order": "parallel spins (1.6 μB on Fe)", "energy_meV_per_magnetic_atom": 0}]}, "ground_state": {"method": "r²SCAN", "program": "dft", "energy_above_hull_meV_per_atom": 0}, "notes_on_the_results": {"notes": ["By their coarse meshes of k-points, the list's energies can be several meV off.", "Spins are opposed in all of the Fe–Fe pairs at 2.46 Å.", "This is the lowest state found from 22 collinear starts. The list's distances and energies, per Fe, are from rougher runs with fewer k-points, on one structure close to the final one. With the two compared states relaxed and with the full k-points, this state lies 233 meV per Fe below parallel spins. The list leaves out further states, from +3.9 up.", "The ground state's bands, in r²SCAN, touch or overlap only slightly, and that functional can close a real gap."]}}